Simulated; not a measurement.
{"formula": "BaGdCl5", "space_group": "C2/c", "property": "band gap and magnetic moments under pressure", "method": {"name": "r²SCAN+rVV10, from cells of slightly less and more volume with the shape and atoms relaxed, at 0 K", "program": "dft", "known_error": "In our tests of r²SCAN on nine mostly stiff crystals without moments, the gap's dE/d ln V was on average 1.0 eV from the measured one and its dE/dP 7 meV per GPa, though a soft crystal's error per GPa can be many times that, and those tests say nothing of a magnet's slopes."}, "notes": ["The remaining notes are on the crystal's structure and ground state.", "The gap of a halide in r²SCAN+rVV10 is typically 25 to 35% too narrow, by our tests.", "r²SCAN+rVV10 can choose the wrong magnetic order, or give one to a crystal that really has none."], "caution": "The crystal's structure or ground state is in some doubt; see the notes after the results.", "structure": {"cell": {"a": 5.503, "b": 19.169, "c": 6.802, "beta": 92.89}, "sites": [["Ba", "4e", 0, 0.1721, 0.25], ["Gd", "4e", 0, 0.4224, 0.25], ["Cl", "4e", 0, 0.8711, 0.25], ["Cl", "8f", 0.0074, 0.3108, 0.9959], ["Cl", "8f", 0.2453, 0.4678, 0.598]], "relaxed_in": "r²SCAN+rVV10", "starting_structure": "a calculated one from the Materials Project"}, "values": {"gap_slope_with_pressure_meV_per_GPa": 39.9, "gap_slope_with_log_volume_eV": -1.78, "least_direct_gap_slope_with_log_volume_eV": -1.87, "log_moment_slope_with_log_volume": 0.01, "hydrostatic_bulk_modulus_GPa": 44.6}, "ground_state": {"method": "r²SCAN+rVV10", "program": "dft", "energy_above_hull_meV_per_atom": 0, "band_gap_eV": 3.38, "magnetic_order": "ferromagnetic", "kind_of_order_is_decided_in_this_method": false}, "notes_on_the_results": {"notes": ["With 2% less and more volume (steps of 0.02 in ln V), and the shape and atoms relaxed, in the same magnetic order, the pressure changes by +0.94 and −0.85 GPa, which is a bulk modulus of 44.6 GPa. Each 1% of volume changes a by 0.28%, b by 0.34% and c by 0.38%, and the angles too.", "The r²SCAN+rVV10 gap changes by +36 meV when squeezed and by −35 meV when stretched, so dE/d ln V is −1.78 eV and dE/dP is 39.9 meV per GPa.", "The least direct gap changes by +38 meV when squeezed and by −37 meV when stretched, so its dE/d ln V is −1.87 eV and its dE/dP is 41.9 meV per GPa.", "The integral of the spin density's size, which is 1.02 μB per atom, changes by −0.01% when squeezed and by +0.01% when stretched, so d ln m/d ln V is 0.01. The net moment doesn't change.", "The remaining notes are on the crystal's structure and ground state.", "The magnetic order is undecided, since the lowest states are too close to rank with confidence."]}, "run_times": {"this_property": ["r²SCAN+rVV10 relaxation in a fixed cell, 7 runs (14 atoms, 135 k-points, spin-polarised): from 22 s (1 step) to 55 s (4 steps) on 16 vCPUs (AMD EPYC), summing to 4.6 min.", "r²SCAN+rVV10 single point with band energies, 3 runs (14 atoms, 135 k-points, bands at 41 k-points, spin-polarised): 21 to 29 s each on 16 vCPUs (AMD EPYC), summing to 76 s.", "Together these used 94 vCPU-minutes."]}}